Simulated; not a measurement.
{"formula": "Ti4CuZn", "space_group": "P4/mmm", "property": "magnetic ground state among collinear orders", "method": {"name": "r²SCAN", "program": "dft", "known_error": "On metals with no moment on V to Ni or in an f shell in our tests, it told rightly whether a magnet has a net moment or is an antiferromagnet in 4 of 7, gave moments to 7 of 18 that have no magnetic order, and made weak magnets' moments several times too large. Its competing phases and elements may have used any of our builds. Put on one zero, their energies agreed within 0.13 meV per atom in nine of ten, but about one magnetic run in fifty ended in another state."}, "structure": {"cell": {"a": 2.949, "c": 10.789}, "sites": [["Ti", "2g", 0, 0, 0.3334], ["Ti", "2h", 0.5, 0.5, 0.1579], ["Cu", "1a", 0, 0, 0], ["Zn", "1d", 0.5, 0.5, 0.5]], "relaxed_in": "r²SCAN", "starting_structure": "a calculated one from the Open Quantum Materials Database"}, "values": {"magnetic_order": "none", "kind_of_order_is_decided_in_this_method": true, "net_moment_μB_per_formula_unit": 0.0}, "ground_state": {"method": "r²SCAN", "program": "dft", "energy_above_hull_meV_per_atom": 1}, "notes_on_the_results": {"notes": ["No lower state came from starting with parallel spins."]}}